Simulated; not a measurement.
{"material": "amorphous Ge₁₁Se₈₁S₈", "nominal_atomic_percent": {"Ge": 11.0, "S": 8.0, "Se": 81.0}, "how_its_cells_were_made": "A learned potential (a NEP) cooled 6 melts of about 100 atoms (starting temperature 1200 K) at 0.7 K/ps, under 0.3 GPa, and another, PET-MAD, annealed them. VASP, in r²SCAN+rVV10 without spin, then relaxed each glass's atoms and volume at 0 K. The melts were cooled under a load, which was chosen to bring six trial glasses near their measured densities. So fast a quench leaves more disorder than a real glass has, and the composition may really crystallise or unmix.", "cell": "Number 5 of 6. One cell's values scatter about the glass's.", "atoms_in_the_cell": {"Ge": 11, "S": 8, "Se": 81}, "structure": {"method": "A learned potential's quench, last relaxed in r²SCAN+rVV10 by our DFT code.", "cubic_cell_side_angstrom": 14.619, "positions_angstrom": {"Ge": [[0.61, 5.38, 6.63], [8.57, 3.67, 4.31], [13.66, 0.05, 6.82], [10.65, 14.41, 6.97], [4.66, 9.72, 13.29], [6.44, 3.22, 1.63], [1.92, 14.16, 5.04], [5.01, 4.7, 13.5], [6.38, 10.8, 1.6], [11.63, 11.02, 11.26], [10.82, 6.04, 4.64]], "S": [[12.29, 13.96, 8.45], [9.16, 12.8, 6.43], [9.43, 1.48, 7.77], [14.33, 9.84, 3.22], [1.29, 1.21, 10.54], [10.37, 11.14, 9.37], [10.71, 3.82, 4.93], [14.27, 11.88, 2.66]], "Se": [[6.84, 12.3, 9.05], [0.9, 4.23, 2.64], [8.65, 8.17, 10.47], [7.91, 13.47, 12.22], [12.21, 2.22, 10.03], [5.23, 13.82, 6.1], [12.04, 0.39, 5.12], [7.38, 5.18, 5.68], [10.59, 9.8, 13.03], [7.35, 3.83, 9.12], [14.35, 7.29, 13.04], [2.84, 13.47, 12.76], [1.64, 12.38, 1.98], [0.11, 0.12, 0.1], [5.34, 2.69, 8.77], [5.56, 8.4, 4.06], [10.2, 1.15, 14.47], [0.68, 8.75, 1.62], [8.76, 4.7, 12.41], [0.1, 9.47, 7.78], [11.13, 9.6, 8.06], [4.88, 9.13, 9.92], [11.12, 2.88, 8.04], [13.7, 1.76, 13.29], [2.33, 8.93, 7.45], [2.61, 6.53, 4.0], [6.46, 14.14, 10.58], [3.4, 3.94, 9.27], [13.42, 8.62, 0.07], [14.07, 3.48, 5.82], [10.71, 13.97, 1.37], [7.15, 12.95, 0.96], [7.01, 9.73, 13.03], [12.18, 4.33, 11.1], [0.6, 12.98, 13.3], [0.44, 5.75, 8.98], [0.09, 11.25, 9.32], [3.09, 7.75, 9.37], [0.42, 1.95, 7.33], [13.83, 10.16, 11.2], [9.9, 14.19, 11.01], [9.39, 12.39, 0.34], [8.33, 2.83, 11.0], [11.86, 6.53, 2.54], [3.16, 12.54, 3.81], [3.32, 6.1, 12.51], [2.7, 14.16, 10.49], [4.87, 4.95, 1.25], [3.19, 8.78, 4.18], [9.42, 12.9, 4.23], [4.15, 10.81, 0.73], [8.68, 7.05, 5.01], [9.57, 7.72, 8.44], [14.26, 5.04, 13.72], [8.57, 4.19, 2.02], [3.5, 7.82, 14.13], [0.43, 12.84, 6.33], [7.64, 1.52, 4.63], [2.92, 5.35, 6.06], [4.78, 2.36, 13.08], [3.89, 10.78, 11.31], [12.69, 5.79, 9.37], [3.45, 0.71, 6.47], [9.83, 9.47, 3.64], [6.8, 1.94, 14.28], [10.32, 8.17, 1.8], [10.28, 7.66, 12.13], [6.33, 10.58, 3.97], [2.11, 2.21, 2.67], [6.74, 5.85, 12.38], [1.58, 4.84, 0.46], [7.47, 8.94, 0.57], [14.3, 7.02, 5.17], [11.2, 11.44, 3.85], [5.61, 2.21, 3.64], [11.69, 13.25, 12.14], [0.49, 0.75, 3.58], [12.2, 7.06, 6.28], [4.95, 12.11, 7.75], [2.32, 3.08, 11.19], [12.02, 2.54, 0.12]]}}, "density": {"method": "The volume that VASP's r²SCAN+rVV10 gave after the learned potential's quench.", "known_error": "It was about 4% under the measured density in 32 chalcogenide glasses and films.", "g_per_cm3": 3.96}, "thermal_conductivity": {"method": "Calculated by the harmonic theory of Allen and Feldman, in r²SCAN+rVV10 without spin, by our plane-wave PAW DFT code. That relaxed the cell's atoms again at its volume, to 0.003 eV/Å, and found its force constants by perturbation theory, at 300 eV and Γ. They were interpolated to 4×4×4 wavevectors, with the long-ranged forces of the Born charges. A mode's diffusivity sums its couplings to the others by the heat flux, and we gave that sum's delta function a Gaussian's standard deviation of 0.36 meV, which is four spacings of the lower half of the modes. The modes have Bose–Einstein statistics, and the structure is frozen at every temperature. Anharmonicity, the long free paths of sound waves, any electrons' heat and a film's interfaces are left out.", "known_error": "It usually reads low, and it failed its check on changes. For about 35 chalcogenide glasses and films at room temperature, it gave a median of about 0.75 of the measured value, and 0.6 to 1.15 for eight in ten. Most bulk selenides read about 0.7, as did Ge₂Sb₂Te₅, the best-measured film, while one laboratory's films and two Te-rich glasses mostly read high. It followed the changes among bulk Ge–Ga–Se glasses, but among like tellurides it did worse than assuming none. Other temperatures are unchecked, and many such glasses soften or crystallise below 600 K.", "at_300_k_w_per_m_k": 0.124, "along_x_y_and_z_at_300_k_w_per_m_k": [0.128, 0.13, 0.115], "by_temperature_w_per_m_k": {"100 K": 0.116, "150 K": 0.121, "200 K": 0.123, "250 K": 0.124, "300 K": 0.124, "400 K": 0.125, "500 K": 0.125, "600 K": 0.125}}, "dielectric_response": {"method": "Perturbation theory in r²SCAN+rVV10 by our DFT code, on one shifted k-point, with the ions' part from the harmonic modes at Γ. One soft mode can dominate that part in a cell.", "known_error": "These weren't checked against measurements, and defect levels in a quenched cell's gap can inflate them. In 99 chalcogenide cells the electronic constant was a median 6% above that of a method in VASP, and the static one 9%.", "electronic_dielectric_constant": 6.35, "static_dielectric_constant": 7.55, "mean_born_charges_e": {"Ge": 2.32, "S": -0.77, "Se": -0.24}}, "run_times": ["r²SCAN+rVV10 relaxation, perturbation theory with a field and Allen–Feldman sums in our DFT code (100 atoms): 1,060 s on 16 vCPUs (AMD EPYC)."]}